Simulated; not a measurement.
{"formula": "BiFeO3", "space_group": "R3c", "property": "formation and cohesive energy", "units": {"formation energy": "eV per atom", "cohesive energy": "eV per atom"}, "notes": ["The measured volume is a single paper's, mostly at room temperature, and other papers' can differ from it by 1 or 2%.", "These energies are for 0 K, without zero-point motion, and without spin–orbit coupling unless their method names it.", "The starting structure is a measured one from the Crystallography Open Database, with 10 atoms in the primitive cell.", "The ground states with a U are in r²SCAN+U (U = 2.5 eV on Fe) and PBE+U (U = 3.5 eV on Fe).", "Each ground state has the lowest of a few collinear magnetic orders, which needn't be the real crystal's.", "A method without structure_from relaxed the crystal itself. Its time sums all of its runs on this crystal, with any search of magnetic orders. A method with structure_from starts from that ground state, whose runs its time leaves out, and so does one with relaxed_again_from, which then relaxes the crystal by its own method. Runs on elements and free atoms, which many crystals share, are mostly left out too. Machines differ, so like runs' times can differ severalfold. K-points are counted before symmetry."], "calculated": {"the local density approximation": [{"method": "LDA", "program": "our DFT code", "notes": ["Its PAW files were made for PBE, and in tests two programs' LDA formation energies typically differed by 0.01 eV per atom, and by 0.02 in oxides."], "values": {"formation energy": -1.434}, "magnetic_order": "antiferromagnetic", "vCPU_hours": 2.6, "longest_run": "Our DFT code, LDA single point (10 atoms, 5×5×5 k-mesh, spin-polarised, light settings): 7.0 min on 4 vCPUs (Intel Xeon)"}], "GGAs": [{"method": "BLYP", "program": "our DFT code", "values": {"formation energy": -1.257}, "magnetic_order": "antiferromagnetic", "vCPU_hours": 2.1, "longest_run": "Our DFT code, BLYP relaxation (10 atoms, 300 k-points, spin-polarised, 13 steps): 2.6 min on 16 vCPUs (Intel Xeon)", "notes_on_the_results": {"notes": ["Its relaxed structure has space group Cc."]}}, {"method": "PBE", "program": "our DFT code", "values": {"formation energy": -1.213}, "magnetic_order": "antiferromagnetic", "vCPU_hours": 1.4, "longest_run": "Our DFT code, PBE single point with band energies (10 atoms, 300 k-points, bands at 260 k-points, spin-polarised): 72 s on 16 vCPUs (Intel Xeon)"}, {"method": "PBEsol", "program": "our DFT code", "values": {"formation energy": -1.268}, "magnetic_order": "antiferromagnetic", "vCPU_hours": 0.96, "longest_run": "Our DFT code, PBEsol single point with band energies (10 atoms, 7×7×7 k-mesh, bands at 175 k-points, spin-polarised): 33 s on 16 vCPUs (AMD EPYC)", "notes_on_the_results": {"notes": ["Its formation energy is from rhombohedral Bi (space group R-3m), hcp Fe (space group P6_3/mmc, antiferromagnetic in PBEsol, unlike the real metal; PBEsol puts this form 37 meV per atom lower than bcc Fe) and O₂ molecules."]}}, {"method": "revPBE", "program": "our DFT code", "values": {"formation energy": -1.087}, "magnetic_order": "antiferromagnetic", "vCPU_hours": 0.51, "longest_run": "Our DFT code, revPBE single point with band energies (10 atoms, 7×7×7 k-mesh, bands at 91 k-points, spin-polarised): 49 s on 16 vCPUs (AMD EPYC)"}, {"method": "RPBE", "program": "our DFT code", "values": {"formation energy": -1.084}, "magnetic_order": "antiferromagnetic", "vCPU_hours": 0.37, "longest_run": "Our DFT code, RPBE single point with band energies (10 atoms, 7×7×7 k-mesh, bands at 48 k-points, spin-polarised): 22 s on 4 vCPUs (Intel Xeon)"}], "GGAs with dispersion forces": [{"method": "BEEF-vdW", "program": "VASP 6.6.1", "values": {"formation energy": -1.265}, "magnetic_order": "antiferromagnetic"}, {"method": "optB88-vdW", "program": "VASP 6.6.1", "values": {"formation energy": -1.437}, "magnetic_order": "antiferromagnetic"}, {"method": "PBE+D3", "program": "our DFT code", "values": {"formation energy": -1.276}, "magnetic_order": "antiferromagnetic", "vCPU_hours": 0.96, "longest_run": "Our DFT code, PBE+D3 relaxation (10 atoms, 7×7×7 k-mesh, spin-polarised, 22 steps): 32 s on 16 vCPUs (Intel Xeon)"}, {"method": "rev-vdW-DF2", "program": "VASP 6.6.1", "values": {"formation energy": -1.364}, "magnetic_order": "antiferromagnetic"}, {"method": "revPBE+D3", "program": "our DFT code", "values": {"formation energy": -1.213}, "magnetic_order": "antiferromagnetic", "vCPU_hours": 0.47, "longest_run": "Our DFT code, revPBE+D3 single point (10 atoms, 9×9×9 k-mesh, spin-polarised): 28 s on 4 vCPUs (Intel Xeon)"}, {"method": "rVV10", "program": "VASP 6.6.1", "values": {"formation energy": -1.397}, "magnetic_order": "antiferromagnetic"}, {"method": "vdW-DF-cx", "program": "VASP 6.6.1", "values": {"formation energy": -1.334}, "magnetic_order": "antiferromagnetic"}, {"method": "vdW-DF2", "program": "VASP 6.6.1", "values": {"formation energy": -1.455}, "magnetic_order": "antiferromagnetic"}, {"method": "vdW-DF3-opt2", "program": "VASP 6.6.1", "values": {"formation energy": -1.394}, "magnetic_order": "antiferromagnetic"}], "meta-GGAs": [{"method": "LAK", "program": "VASP 6.6.1", "values": {"formation energy": -1.555}, "magnetic_order": "antiferromagnetic"}, {"method": "revTPSS", "program": "VASP 6.6.1", "notes": ["In our tests this functional took one or more elements, which it isn't run on, to energies that seem too low by over 0.1 eV per atom. A compound could do the same."], "values": {"formation energy": -1.273}, "magnetic_order": "antiferromagnetic"}, {"method": "r²SCAN", "program": "our DFT code", "values": {"formation energy": -1.478, "cohesive energy": 4.57}, "magnetic_order": "antiferromagnetic", "vCPU_hours": 0.77, "longest_run": "Our DFT code, r²SCAN single point (20 atoms, 64 k-points, spin-polarised, light settings): 32 s on 16 vCPUs (AMD EPYC)"}, {"method": "r²SCAN", "program": "VASP 6.6.1", "values": {"formation energy": -1.484, "cohesive energy": 4.55}, "magnetic_order": "antiferromagnetic"}, {"method": "r²SCAN+D3", "program": "our DFT code", "values": {"formation energy": -1.512}, "magnetic_order": "antiferromagnetic", "vCPU_hours": 0.54, "longest_run": "Our DFT code, r²SCAN+D3 single point (10 atoms, 400 k-points, spin-polarised): 25 s on 4 vCPUs (Intel Xeon)"}, {"method": "r²SCAN+D4", "program": "our DFT code", "values": {"formation energy": -1.527}, "magnetic_order": "antiferromagnetic", "vCPU_hours": 0.73, "longest_run": "Our DFT code, r²SCAN+D4 single point with band energies (10 atoms, 7×7×7 k-mesh, bands at 19 k-points, spin-polarised): 28 s on 16 vCPUs (Intel Xeon)"}, {"method": "r²SCAN+rVV10", "program": "our DFT code", "values": {"formation energy": -1.542, "cohesive energy": 4.75}, "magnetic_order": "antiferromagnetic", "vCPU_hours": 0.53, "longest_run": "Our DFT code, r²SCAN+rVV10 single point (10 atoms, 7×7×7 k-mesh, spin-polarised): 20 s on 4 vCPUs (Intel Xeon)"}, {"method": "r²SCAN+rVV10, corrected for spin–orbit coupling", "program": "our DFT code", "structure_from": "r²SCAN+rVV10", "spin_orbit_shift_from": {"formation energy": "r²SCAN+rVV10+SOC in our DFT code"}, "values": {"formation energy": -1.449}, "vCPU_hours": 0.14, "longest_run": "Our DFT code, r²SCAN+rVV10+SOC single point with band energies (10 atoms, 4×4×4 k-mesh, bands at 15 k-points): 32 s on 16 vCPUs (Intel Xeon)"}, {"method": "r²SCAN, corrected for spin–orbit coupling", "program": "our DFT code", "structure_from": "r²SCAN", "spin_orbit_shift_from": {"formation energy": "r²SCAN+SOC in our DFT code"}, "values": {"formation energy": -1.384}, "vCPU_hours": 0.1, "longest_run": "Our DFT code, r²SCAN+SOC single point with band energies (10 atoms, 4×4×4 k-mesh, bands at 15 k-points): 23 s on 16 vCPUs (AMD EPYC)"}], "functionals with a Hubbard U": [{"method": "PBE+U", "program": "our DFT code", "is_fitted_to_such_measurements": true, "notes": ["The reference energies of O₂, F₂, Cl₂ and each metal with a U, and most values of U, were fitted to measured formation enthalpies, which may have included this crystal's."], "values": {"formation energy": -1.573}, "magnetic_order": "antiferromagnetic", "vCPU_hours": 0.42, "longest_run": "Our DFT code, PBE+U single point with band energies (10 atoms, 7×7×7 k-mesh, bands at 19 k-points, spin-polarised): 27 s on 4 vCPUs (Intel Xeon)"}, {"method": "r²SCAN+U", "program": "our DFT code", "is_fitted_to_such_measurements": true, "notes": ["The reference energies of O₂, F₂, Cl₂ and each metal with a U, and most values of U, were fitted to measured formation enthalpies, which may have included this crystal's."], "values": {"formation energy": -1.534}, "magnetic_order": "antiferromagnetic", "vCPU_hours": 0.49, "longest_run": "Our DFT code, r²SCAN+U single point (10 atoms, 7×7×7 k-mesh, spin-polarised): 27 s on 4 vCPUs (Intel Xeon)"}, {"method": "r²SCAN+U, corrected for spin–orbit coupling", "program": "our DFT code", "structure_from": "r²SCAN+U", "spin_orbit_shift_from": {"formation energy": "r²SCAN+U+SOC in our DFT code"}, "is_fitted_to_such_measurements": true, "notes": ["The reference energies of O₂, F₂, Cl₂ and each metal with a U, and most values of U, were fitted to measured formation enthalpies, which may have included this crystal's."], "values": {"formation energy": -1.44}, "vCPU_hours": 0.2, "longest_run": "Our DFT code, r²SCAN+U+SOC single point with band energies (10 atoms, 4×4×4 k-mesh, bands at 15 k-points): 44 s on 16 vCPUs (Intel Xeon)"}], "hybrid functionals": [{"method": "B3LYP", "program": "our DFT code", "values": {"formation energy": -1.449}, "magnetic_order": "antiferromagnetic", "vCPU_hours": 2.3, "longest_run": "Our DFT code, B3LYP single point with band energies (10 atoms, 4×4×4 k-mesh, bands at 3 k-points, spin-polarised): 78 s on 16 vCPUs (Intel Xeon)"}, {"method": "HSE06", "program": "our DFT code", "values": {"formation energy": -1.417}, "magnetic_order": "antiferromagnetic", "vCPU_hours": 2.7, "longest_run": "Our DFT code, HSE06 single point (10 atoms, 50 k-points, spin-polarised): 1.7 min on 16 vCPUs (Intel Xeon)"}, {"method": "HSE06+D3", "program": "our DFT code", "values": {"formation energy": -1.472}, "magnetic_order": "antiferromagnetic", "vCPU_hours": 2.2, "longest_run": "Our DFT code, HSE06+D3 relaxation (10 atoms, 50 k-points, spin-polarised, 6 steps): 1.9 min on 16 vCPUs (Intel Xeon)"}, {"method": "HSEsol", "program": "our DFT code", "values": {"formation energy": -1.477}, "magnetic_order": "antiferromagnetic", "vCPU_hours": 8.2, "longest_run": "Our DFT code, HSEsol relaxation (10 atoms, 50 k-points, spin-polarised, 9 steps): 17 min on 16 vCPUs (Intel Xeon)"}, {"method": "PBE0", "program": "our DFT code", "values": {"formation energy": -1.431}, "magnetic_order": "antiferromagnetic", "vCPU_hours": 2.5, "longest_run": "Our DFT code, PBE0 single point with band energies (10 atoms, 4×4×4 k-mesh, bands at 1 k-point, spin-polarised): 73 s on 16 vCPUs (Intel Xeon)"}, {"method": "r²SCAN0", "program": "our DFT code", "values": {"formation energy": -1.608}, "magnetic_order": "antiferromagnetic", "vCPU_hours": 2.5, "longest_run": "Our DFT code, r²SCAN0 relaxation (10 atoms, 50 k-points, spin-polarised, 7 steps): 63 s on 16 vCPUs (AMD EPYC)"}, {"method": "r²SCANh", "program": "our DFT code", "values": {"formation energy": -1.527}, "magnetic_order": "antiferromagnetic", "vCPU_hours": 2.3, "longest_run": "Our DFT code, r²SCANh relaxation (10 atoms, 50 k-points, spin-polarised, 6 steps): 78 s on 16 vCPUs (AMD EPYC)"}, {"method": "HSE06, corrected for spin–orbit coupling", "program": "our DFT code", "structure_from": "HSE06", "spin_orbit_shift_from": {"formation energy": "r²SCAN+SOC in our DFT code"}, "values": {"formation energy": -1.324}, "vCPU_hours": 0.17, "longest_run": "Our DFT code, r²SCAN+SOC single point with band energies (10 atoms, 4×4×4 k-mesh, bands at 13 k-points): 39 s on 16 vCPUs (Intel Xeon)"}]}, "without_a_value": [{"methods": ["AM05 in VASP"], "why": "It ran, and gave no value of this that we count. Its report says: Elemental O couldn't be calculated in AM05, so there is no formation energy."}, {"methods": ["optB86b-vdW in VASP"], "why": "It ran, and gave no value of this that we count. Its report says: Elemental Fe couldn't be calculated in optB86b-vdW, so there is no formation energy."}, {"methods": ["SCAN in VASP"], "why": "Our set-up doesn't run it."}, {"methods": ["OFR2 in VASP"], "why": "Our set-up doesn't run it."}]}